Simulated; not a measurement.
{"formula": "ZnAl2Se4", "space_group": "I-4", "property": "Pockels effect", "method": {"name": "r²SCAN perturbation theory for χ⁽²⁾, the Raman tensors, the Born charges and the vibrations at Γ, in a clamped cell at 0 K and at low optical frequency", "program": "The DFT code, with our own scripts for combining those by Veithen, Gonze and Ghosez's formula", "known_error": "In our tests on ten bulk crystals with gaps over 1.5 eV in r²SCAN, a main entry was typically 16% from the measured one and 0.6 to 1.3 times it, but three or four times off against films of AlN and GaN, and other entries were rougher."}, "notes": ["r is in Voigt's notation, with x, y and z along a, b and c. Symmetry gives the entries that aren't listed, and all change sign in the inverted crystal.", "Each largest value is over all polarisations of the light and directions of the field. The field's sense, which isn't given, is the one that makes r positive, and its parts' signs follow that.", "A field E changes the refractive index n by −n³rE/2.", "The remaining notes are on the crystal's structure and ground state.", "The gap in r²SCAN is typically 20 to 30% too narrow, by our tests."], "caution": "The crystal's structure or ground state is in some doubt; see the notes after the results.", "structure": {"cell": {"a": 5.571, "c": 10.909}, "sites": [["Zn", "2a", 0, 0, 0], ["Al", "2b", 0, 0, 0.5], ["Al", "2c", 0, 0.5, 0.25], ["Se", "8g", 0.2385, 0.2511, 0.6313]], "relaxed_in": "r²SCAN", "starting_structure": "a measured one from the Crystallography Open Database"}, "values": {"largest_r_pm_per_V": 2.35, "largest_n3r_pm_per_V": 31.4, "largest_n3r_over_the_permittivity_along_the_field_pm_per_V": 3.78, "of_the_largest_r": {"light_polarised": "at θ = 53° from z and φ = −43° from x", "field": "at θ = 59° from z and φ = −41° from x", "electrons_part_pm_per_V": 2.13, "ions_part_pm_per_V": 0.21, "clamped_permittivity_along_the_field": 8.31, "vibrations_that_give_most": [{"frequency_cm-1": 85, "part_pm_per_V": 0.38, "kinetic_energy": "69% on Se and 27% on Zn"}, {"frequency_cm-1": 138, "part_pm_per_V": 0.12, "kinetic_energy": "88% on Se and 12% on Al"}, {"frequency_cm-1": 336, "part_pm_per_V": -0.09, "kinetic_energy": "79% on Al and 21% on Se"}]}, "r_pm_per_V": {"r41": -2.07, "r63": -1.92, "r51": 0.24, "r13": 0.15}, "electrons_parts_pm_per_V": {"r41": -1.84, "r63": -1.84, "r51": 0.19, "r13": 0.19}, "ions_parts_pm_per_V": {"r41": -0.23, "r63": -0.08, "r51": 0.05, "r13": -0.04}, "refractive_indices_for_light_polarised": {"across c": 2.373, "along c": 2.377}}, "ground_state": {"method": "r²SCAN", "program": "dft", "energy_above_hull_meV_per_atom": 0, "magnetic_order": "none"}, "notes_on_the_results": {"notes": ["The electrons' response keeps r²SCAN's own gap, which is about 2.9 eV on its k-mesh, though a mesh can miss the band edges. The cell is clamped, as above its acoustic resonances, so the part that a piezoelectric strain adds is left out.", "The product n³r is largest for about the same light and field as r.", "The ratio of n³r to the clamped permittivity along the field is largest for about the same light and field as r.", "The remaining notes are on the crystal's structure and ground state.", "Only estimates put some other structures of this formula higher, so one may still be lower. They rest partly on a stored DFT result in the DFT code's r²SCAN+rVV10, shifted by a fit to the scale of the DFT code's r²SCAN, and partly on a structure that a learned potential relaxed, and DFT didn't."]}, "run_times": {"this_property": ["r²SCAN DFPT Raman tensors and χ⁽²⁾ with their ground state (7 atoms, 4×4×4 k-mesh, 9×9×9 k-mesh for the density and further k-points of its own for the field's response): 1.8 min on 16 vCPUs (AMD EPYC).", "r²SCAN DFPT Γ-point phonons, permittivity and Born charges with their ground state (7 atoms, 5×5×5 k-mesh, 5×5×5 k-mesh for the density and further k-points of its own for the field's response): 28 s on 16 vCPUs (AMD EPYC).", "Together these used 36 vCPU-minutes."]}}